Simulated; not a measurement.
{"formula": "BaLaZn2", "space_group": "P4/mmm", "property": "a calculation that gave no result", "of": {"calculation": "magnetocrystalline anisotropy", "settings": {"functional": "r2SCAN", "self-consistent": false}}, "method": {"name": "magnetocrystalline anisotropy, for the crystal as relaxed in r²SCAN", "program": "dft"}, "caution": "The crystal's structure or ground state is in some doubt; see the notes after the results.", "structure": {"cell": {"a": 3.914, "c": 7.803}, "sites": [["Ba", "1a", 0, 0, 0], ["La", "1b", 0, 0, 0.5], ["Zn", "2h", 0.5, 0.5, 0.2936]], "relaxed_in": "r²SCAN", "starting_structure": "a calculated one from the Alexandria database"}, "ground_state": {"method": "r²SCAN", "program": "dft", "energy_above_hull_meV_per_atom": 50, "magnetic_order": "ferromagnetic", "kind_of_order_is_decided_in_this_method": false}, "notes_on_the_results": {"notes": ["The anisotropy is not settled, since the spins' response to spin–orbit coupling could not be solved.", "The remaining notes are on the crystal's structure and ground state.", "The magnetic order is undecided, since a rougher run with opposed spins, which are slight within the atomic spheres, ended near or below parallel spins and wasn't followed up. DFT often gives a metal weak moments that the real one lacks, so this one's may not be real."]}, "run_times": {"this_calculation": ["r²SCAN single point with force-theorem magnetic anisotropy, stopped by an error (4 atoms, 432 k-points, spin-polarised): 18 s on 16 vCPUs (AMD EPYC)."]}}